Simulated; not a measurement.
{"formula": "Co2In2O7", "space_group": "I4_1/amd", "property": "altermagnetism and spin splitting", "method": {"name": "r²SCAN+U (U = 2.3 eV on Co)", "program": "dft", "known_error": "Its classing of a given order agreed with a second analysis for all 137 antiferromagnets in our tests, so it is as sure as the calculated order and structure."}, "notes": ["In the calculated order, spins are opposed in half of the Co–Co pairs at 3.40 Å and in all at 3.42 Å. The real crystal's pattern can be another.", "The remaining notes are on the crystal's structure and ground state.", "In our tests on oxides, the gap in r²SCAN with a U missed measured ones by 0.5 eV on average, and was about as often too wide as too narrow.", "r²SCAN+U can choose the wrong magnetic order, or give one to a crystal that really has none.", "With a U, an order of the d orbitals can distort a crystal far more than it really does."], "caution": "Some of these results are doubtful; see the notes after them.", "values": {"is_altermagnet": false, "largest_spin_moment_within_a_sphere_μB": 1.05, "best_other_order_less_best_altermagnet_meV_per_magnetic_atom": -0.3}, "structure": {"origin_choice": 2, "cell": {"a": 6.836, "c": 9.549}, "sites": [["Co", "8c", 0, 0, 0], ["In", "8d", 0, 0, 0.5], ["O", "4b", 0, 0.25, 0.375], ["O", "8e", 0, 0.25, 0.0822], ["O", "16g", 0.2034, 0.4534, 0.875]], "relaxed_in": "r²SCAN+U (U = 2.3 eV on Co)", "starting_structure": "a calculated one from the Materials Project"}, "ground_state": {"method": "r²SCAN+U", "program": "dft", "energy_above_hull_meV_per_atom": 73, "magnetic_order": "antiferromagnetic"}, "notes_on_the_results": {"notes": ["It isn't an altermagnet, since a translation takes one spin's atoms to the other's, which makes the two spins' bands the same at every k-point. Of the orders that were searched, the best altermagnet lies within 1 meV per Co of it, which is too close to rank. That compares the best order of each sort on the structure and k-points of the search's rougher runs, and so leaves out what each gains by relaxing.", "The remaining notes are on the crystal's structure and ground state.", "The crystal's relaxation began in space group Fd-3m with 22 atoms in the primitive cell, and didn't keep that symmetry."]}}